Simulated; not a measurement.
{"step": "SiBrI2* → SiBrI* + I*", "face": "hexagonal MoSi₂(10-11)", "about": "Part of a network of reactions for the thermal atomic layer deposition of MoSi2 on itself. The slab was cut from the crystal at rev-vdW-DF2's lattice (a = 4.612, c = 6.600 Å), and is 6.8 Å thick, with its lowest 45% of atoms held and Si outermost. In rev-vdW-DF2 it had the lowest surface energy, by only 0.7%, of 24 endings of 6 low-index faces that aren't polar, each in its smallest cell, at chemical potentials midway between those of the film's equilibria with its two neighbouring solids. In rev-vdW-DF2's tests of this slab with Cl, CO and an adatom, a finer k-mesh than the energies' moved an energy of adsorption by up to 0.02 eV (1.5%), a wider cell (where the site was the same) by 0.02 eV (1.3%), and more held layers by 0.03 eV (2.0%), where the percentages are of those energies' mean size. The solid MoSi2 of a cycle's reactions is the usual form, against which this one's static energy is +0.028 eV an atom in rev-vdW-DF2. The film is taken to be this form of the crystal, though it may grow in another, or be amorphous.", "method": "Plane-wave PAW DFT in our DFT code. rev-vdW-DF2 made the structures and vibrations, from starts that learned potentials proposed, and r²SCAN+rVV10, optB88-vdW and RPBE are single points on those structures. optB88-vdW is close kin to rev-vdW-DF2, so their agreement shows little, and RPBE has no dispersion, so it binds large fragments too weakly. A star marks what is adsorbed. Each fragment is alone in its cell on a clean face, where a film that grows is crowded and rough. Energies are electronic, with no zero-point energy unless they say so. The slab is Mo18Si42, with its lowest 27 atoms held, in a cell of 1.07 nm² by 22.5 Å, with a dipole correction. Its k-mesh is 2×2 shifted for structures and 3×3 for energies, which are extrapolated from a Gaussian smearing of 0.2 eV. Each energy had a search for lower electronic states. rev-vdW-DF2's also tested for a magnet, and the other methods have spin only where it found one. Wavenumbers are with the slab held still, so by the reduced mass the stretch of a bond to one of its atoms is too low, by up to about half where that atom is much the lighter. Reactants and products are each at their lowest found, and apart, from runs that aren't among those timed here. Atoms count as bonded within 1.22 times the sum of their covalent radii plus 0.1 Å, and hollows of different stacking aren't told apart.", "search": "The learned potential PET-MAD began 18 scans and 40 guesses with the bonds half made, and refined the lowest, which it also tried at 24 other places. Another learned potential climbed from 32 copies of the lowest tops. DFT tried 1 of the lowest paths, and a lower one may exist. Moves between sites and conformers are taken to be faster than the step. One calculator jumped between all these structures, which is the likely cause of any warning on its trajectory's energy.", "known_errors": ["Against 15 barriers of small molecules on Ru, Rh, Ir and NiAl, derived from measurements (three are those of functionals that match molecular beams, one of them RPBE), the mean absolute error was 0.41 eV (46% of the mean size) in rev-vdW-DF2, 0.50 (55%) in r²SCAN+rVV10, 0.35 (39%) in optB88-vdW and 0.16 (18%) in RPBE. On average rev-vdW-DF2 put the 7 from the gas 0.56 eV (77%) too low, the 5 splittings on the surface 0.29 eV (31%) too low and the 3 recombinations 0.28 eV (22%) too high. In rev-vdW-DF2, 29 differences between them of over 0.2 eV (0.87 on average) were 58% off, and 86% had the right sign. So rev-vdW-DF2 missed our pass mark (0.2 eV and 25%, with differences under 50% off and 85% right in sign). RPBE met it. Trends between faces are barely tested. No measured case had a halogen, a precursor or a large ligand, or was on Mo or a silicide.", "A random 162 steps were searched again on PET-MAD alone, about three times as hard and from another seed. In rev-vdW-DF2 its top was over 0.1 eV lower (about 14% of a typical barrier) in 24, and that much higher in 11. Only 10 of the lower ones were converged saddles that lead to the products, and those were at most 0.5 eV lower.", "As a test of the program alone, VASP made r²SCAN+rVV10 single points on the same structures for 1099 steps of smaller fragments without spin. Its barriers differed from our DFT code's by a mean 0.004 eV (0.6% of their mean size), and by at most 0.03."], "outcome": "The top is a saddle that was converged on DFT's forces, with a negative curvature along its mode. DFT relaxations from its two sides gave the structures before and after it. Those could stop at 0.05 eV/Å, so either may be a shelf and no true minimum.", "top_above_the_reactants_eV": {"rev-vdW-DF2": 0.09, "r²SCAN+rVV10": 0.12, "optB88-vdW": 0.1, "RPBE": 0.08, "range": "0.04 eV, of values near zero (0.03 eV without RPBE)"}, "reaction_energy_eV": {"rev-vdW-DF2": -0.93, "r²SCAN+rVV10": -1.0, "optB88-vdW": -0.88, "RPBE": -0.81, "range": "0.19 eV, 21% of their mean size (0.12 eV without RPBE)", "signs": "agree"}, "rates": {"about": "By transition-state theory, at kT/h over the highest in free energy of the top and the two sides, with no tunnelling, diffusion or count of equivalent paths. Where two fragments meet, a constant is per site, and is to be multiplied by both coverages. The adsorbate's atoms vibrate harmonically on a rigid slab, with imaginary modes and those under 50 cm⁻¹ raised to that, which understates the entropy of what is loosely bound.", "°C": [200, 300, 400], "forward": {"rev-vdW-DF2_zero_point_change_to_the_top_eV": -0.01, "rev-vdW-DF2_prefactor_over_the_top_at_300_°C_per_s": "5.3e+12", "log10_rate_constant_per_s": {"rev-vdW-DF2": [11.9, 12.0, 12.1], "r²SCAN+rVV10": [11.5, 11.8, 11.9], "optB88-vdW": [11.8, 12.0, 12.1], "RPBE": [12.0, 12.2, 12.3], "range": [0.5, 0.4, 0.4], "range_without_RPBE": [0.4, 0.2, 0.2]}}, "backward": {"rev-vdW-DF2_zero_point_change_to_the_top_eV": -0.01, "rev-vdW-DF2_prefactor_over_the_top_at_300_°C_per_s": "5.5e+12", "log10_rate_constant_per_s": {"rev-vdW-DF2": [1.9, 3.8, 5.2], "r²SCAN+rVV10": [0.9, 3.0, 4.4], "optB88-vdW": [2.4, 4.2, 5.5], "RPBE": [3.4, 5.0, 6.2], "range": [2.5, 2.0, 1.8], "range_without_RPBE": [1.5, 1.2, 1.1]}}}, "in_rev-vdW-DF2": {"apart": {"SiBrI2*": "Si to 1 Si; I to 1 Mo and 1 Si", "SiBrI*": "Si to 1 Mo and 1 Si; I to 1 Si", "I*": "I to 1 Mo and 1 Si"}, "along_the_path": {"before": {"eV_against_the_top_on_the_structures_mesh": -0.08, "parting_Si2–I4_Å": 2.69, "bonded": "Si to 1 Si; I to 1 Mo and 1 Si"}, "top": {"eV_against_the_top_on_the_structures_mesh": 0.0, "parting_Si2–I4_Å": 3.04, "bonded": "Si to 1 Si; I to 1 Mo and 1 Si"}, "after": {"eV_against_the_top_on_the_structures_mesh": -0.48, "parting_Si2–I4_Å": 4.09, "bonded": "Si to 2 Si; I to 1 Mo and 1 Si"}}, "at_the_top": {"bonds_to_the_slab_Å": {"Si2–Si(s)": [2.35], "I4–Si(s)": [2.72], "I4–Mo(s)": [2.94]}, "own_bonds_Å": {"Br1–Si2": 2.25, "Si2–I3": 2.48, "Si2–I4": 3.04}, "bader_charge_e": -0.39, "bader_charges_e": {"Br1": -0.62, "Si2": 0.92, "I3": -0.38, "I4": -0.32}, "work_function_eV": {"clean": 5.07, "with_it": 4.79}, "d_band_centre_of_the_bonded_atoms_when_clean_eV": -0.1, "largest_move_of_a_slab_atom_Å": 0.96, "wavenumbers_cm-1": "101i 27 33 41 64 68 72 82 103 123 383 402", "structure_Å": "Br1 0.00 0.00 3.02; Si2 1.70 0.55 1.65; I3 3.75 0.62 3.05; I4 1.31 3.56 1.52; Si(s) 1.20 0.38 -0.64; Mo(s) 2.00 4.52 -1.17; Si(s) -1.00 2.91 0.23"}}, "doubts": ["Some of these results are doubtful; see the notes after them."], "notes_on_the_results": {"doubts": ["SiBrI2* moves an atom of the slab by 1.08 Å, so it doesn't simply lie on the face as that was cut.", "SiBrI* moves an atom of the slab by 0.87 Å, so it doesn't simply lie on the face as that was cut.", "I* moves an atom of the slab by 0.85 Å, so it doesn't simply lie on the face as that was cut.", "The top moves an atom of the slab by 0.96 Å, so it doesn't simply lie on the face as that was cut."]}, "run_times": ["a search for a fragment's poses with the learned potential PET-MAD (64 atoms): 343 s on 16 vCPUs (AMD EPYC).", "a search for a step's saddles with the learned potential PET-MAD (64 atoms): 818 s on 16 vCPUs (AMD EPYC).", "rev-vdW-DF2 search for a saddle and its ends in our DFT code, with the learned potential PET-MAD choosing the steps (64 atoms): 280 s on 16 vCPUs (AMD EPYC).", "rev-vdW-DF2 relaxation of a slab in our DFT code (60 atoms): 35 s on 16 vCPUs (Intel Xeon).", "rev-vdW-DF2 single point on a slab in our DFT code, with a search for lower electronic states, 3 runs (60 to 64 atoms): 17 to 202 s each on 16 vCPUs (AMD EPYC).", "r²SCAN+rVV10 single point on a slab in our DFT code, with a search for lower electronic states, 2 runs (60 to 64 atoms): 61 to 76 s each on 16 vCPUs (AMD EPYC).", "optB88-vdW single point on a slab in our DFT code, with a search for lower electronic states, 2 runs (60 to 64 atoms): 24 to 101 s each on 16 vCPUs (AMD EPYC, Intel Xeon).", "RPBE single point on a slab in our DFT code, with a search for lower electronic states, 2 runs (60 to 64 atoms): 34 to 59 s each on 16 vCPUs (Intel Xeon).", "searches for saddles and their ends with a learned potential, and not DFT (64 atoms): 15 s on one shared H100.", "rev-vdW-DF2 force constants of an adsorbate by finite differences in our DFT code (64 atoms): 424 s on 16 vCPUs (Intel Xeon)."]}